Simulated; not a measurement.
{"material": "amorphous Si₀.₆Al₀.₄O₁.₅₄N₀.₁₇ on 4H-SiC", "family": "amorphous insulators on GaN and silicon carbide", "design": {"channel": "4H-SiC", "host": "Si", "guest": "Al", "share": 0.4, "nitrogen": 0.1}, "what": "one periodic stack of amorphous Si₀.₆Al₀.₄O₁.₅₄N₀.₁₇ and 4H-SiC(0001), with two interfaces", "formula": "Al16C120H24N8O72Si144", "method": "Quenched from the melt with the learned potential PET-MAD, and partly relaxed in r²SCAN with the channel's inner planes held. The barriers use this stack's line-up, HSE06 edges for the channel, and dielectric-dependent PBE0 edges for the vibrating glass. The channel is two mirrored halves, whose backs are capped with hydrogen and face each other across a gap.", "check_against_measurements": {"summary": "Barriers for holes were compared with 18 photoemission values from three groups, mostly of simple oxides on GaN. A change of insulator within one group's values was 0.63 eV off, against 1.03 eV for predicting no change, but among the metal oxides alone it was hardly better than predicting no change. Barriers for electrons failed the same check (1.6 eV off, no better than no change), and oxynitrides, the interface's own dipole and the other properties are unchecked.", "properties": {"barrier for holes": {"bar": "missed, with an error in a change of 0.63 eV, where 0.5 was allowed and predicting no change gives 1.03", "least_change_taken_as_resolved": "0.65 eV"}}, "failed": {"barrier for electrons": "an error in a change of 1.63 eV, against a bar of 0.50 and 1.60 for predicting no change"}}, "known_limit": "Against 12 measured cases on GaN and SiC, ten of this method's conduction edges were within about 0.8 eV, as often high as low. MgO's was about 3 eV too low, and that of an oxide of Al and Ti 1.5 eV too high. So a change in the barrier for electrons between insulators was no better than predicting none.", "caveats": ["By our own rule, a cell is partly crystallised if its cations' strongest Bragg peak is over half a perfect crystal's. Glassy ones have 0.15 to 0.4 of it, and some lie between.", "The hybrid's gaps of these glasses can miss those of real films by about 2 eV either way. Silica's is 9.9 eV against a measured 8.9 (Afanas'ev and Stesmans, 2000), and MgO's barriers on GaN are 2.3 eV for holes and 0.1 for electrons, against a measured 1.2 and 2.8 (Supardan and colleagues, 2019)."], "against_photoemission": "This very pair wasn't compared. In the check's SiO₂ on 4H-SiC, the insulator's conduction edge over the channel's valence edge is 0.13 eV above one group's measured value, and the barrier for holes is 0.88 eV above one group's measured value. Nitrogen moves the valence edge, and this design may miss by another amount.", "quench_ps": 13.8, "partly_crystallised": false, "strongest_bragg_peak_of_the_cations": 0.186, "barriers_ev": {"electrons": 0.807, "holes": 3.911}, "r2scan_gap_at_one_k_point_ev": 2.659, "largest_force_left_ev_angstrom": 0.13, "structure_from_learned_potential": {"lattice_angstrom": [[9.228, 5.328, 0.0], [-9.228, 5.328, 0.0], [0.0, 0.0, 44.891]], "sites_fractional": [["Si", 0.0063, 0.5008, 0.6121], ["Si", 0.1579, 0.8282, 0.6102], ["Si", 0.9991, 0.0012, 0.6095], ["Si", 0.17, 0.3345, 0.6092], ["Si", 0.337, 0.6776, 0.6097], ["Si", 0.3306, 0.1609, 0.6125], ["Si", 0.4945, 0.5033, 0.61], ["Si", 0.6688, 0.8366, 0.6108], ["Si", 0.5009, 0.0004, 0.6106], ["Si", 0.6663, 0.3339, 0.6121], ["Si", 0.824, 0.6644, 0.6114], ["Si", 0.8323, 0.1647, 0.6101], ["C", 0.1651, 0.6669, 0.5961], ["C", 0.3297, 0.9954, 0.5973], ["C", 0.1676, 0.1654, 0.5965], ["C", 0.331, 0.5045, 0.5956], ["C", 0.5055, 0.8383, 0.5958], ["C", 0.4975, 0.3329, 0.5982], ["C", 0.6629, 0.6673, 0.5959], ["C", 0.8332, 0.0007, 0.5956], ["C", 0.6676, 0.1691, 0.5966], ["C", 0.8355, 0.5012, 0.5989], ["C", 0.9935, 0.8314, 0.5968], ["C", 0.9998, 0.3322, 0.5973], ["Si", 0.1661, 0.6665, 0.5543], ["Si", 0.3326, 0.9991, 0.5549], ["Si", 0.1672, 0.1663, 0.5544], ["Si", 0.3331, 0.5011, 0.5541], ["Si", 0.5014, 0.8343, 0.5542], ["Si", 0.4993, 0.3329, 0.5553], ["Si", 0.6659, 0.6669, 0.5543], ["Si", 0.8328, 0.9998, 0.554], ["Si", 0.6669, 0.1671, 0.5546], ["Si", 0.8339, 0.5003, 0.5554], ["Si", 0.9984, 0.8327, 0.5545], ["Si", 0.9997, 0.3333, 0.5547], ["C", 0.1667, 0.5, 0.5405], ["C", 0.3333, 0.8333, 0.5405], ["C", 0.1667, 1.0, 0.5405], ["C", 0.3333, 0.3333, 0.5405], ["C", 0.5, 0.6667, 0.5405], ["C", 0.5, 0.1667, 0.5405], ["C", 0.6667, 0.5, 0.5405], ["C", 0.8333, 0.8333, 0.5405], ["C", 0.6667, 1.0, 0.5405], ["C", 0.8333, 0.3333, 0.5405], ["C", 0.0, 0.6667, 0.5405], ["C", 0.0, 0.1667, 0.5405], ["Si", 0.1667, 0.5, 0.4983], ["Si", 0.3333, 0.8333, 0.4983], ["Si", 0.1667, 1.0, 0.4983], ["Si", 0.3333, 0.3333, 0.4983], ["Si", 0.5, 0.6667, 0.4983], ["Si", 0.5, 0.1667, 0.4983], ["Si", 0.6667, 0.5, 0.4983], ["Si", 0.8333, 0.8333, 0.4983], ["Si", 0.6667, 1.0, 0.4983], ["Si", 0.8333, 0.3333, 0.4983], ["Si", 0.0, 0.6667, 0.4983], ["Si", 0.0, 0.1667, 0.4983], ["C", 0.1667, 0.6667, 0.4842], ["C", 0.3333, 0.0, 0.4842], ["C", 0.1667, 0.1667, 0.4842], ["C", 0.3333, 0.5, 0.4842], ["C", 0.5, 0.8333, 0.4842], ["C", 0.5, 0.3333, 0.4842], ["C", 0.6667, 0.6667, 0.4842], ["C", 0.8333, 0.0, 0.4842], ["C", 0.6667, 0.1667, 0.4842], ["C", 0.8333, 0.5, 0.4842], ["C", 0.0, 0.8333, 0.4842], ["C", 0.0, 0.3333, 0.4842], ["Si", 0.1667, 0.6667, 0.4422], ["Si", 0.3333, 0.0, 0.4422], ["Si", 0.1667, 0.1667, 0.4422], ["Si", 0.3333, 0.5, 0.4422], ["Si", 0.5, 0.8333, 0.4422], ["Si", 0.5, 0.3333, 0.4422], ["Si", 0.6667, 0.6667, 0.4422], ["Si", 0.8333, 0.0, 0.4422], ["Si", 0.6667, 0.1667, 0.4422], ["Si", 0.8333, 0.5, 0.4422], ["Si", 0.0, 0.8333, 0.4422], ["Si", 0.0, 0.3333, 0.4422], ["C", 1.0, 0.5, 0.4283], ["C", 0.1667, 0.8333, 0.4283], ["C", 0.0, 0.0, 0.4283], ["C", 0.1667, 0.3333, 0.4283], ["C", 0.3333, 0.6667, 0.4283], ["C", 0.3333, 0.1667, 0.4283], ["C", 0.5, 0.5, 0.4283], ["C", 0.6667, 0.8333, 0.4283], ["C", 0.5, 1.0, 0.4283], ["C", 0.6667, 0.3333, 0.4283], ["C", 0.8333, 0.6667, 0.4283], ["C", 0.8333, 0.1667, 0.4283], ["Si", 1.0, 0.5, 0.3861], ["Si", 0.1667, 0.8333, 0.3861], ["Si", 0.0, 0.0, 0.3861], ["Si", 0.1667, 0.3333, 0.3861], ["Si", 0.3333, 0.6667, 0.3861], ["Si", 0.3333, 0.1667, 0.3861], ["Si", 0.5, 0.5, 0.3861], ["Si", 0.6667, 0.8333, 0.3861], ["Si", 0.5, 1.0, 0.3861], ["Si", 0.6667, 0.3333, 0.3861], ["Si", 0.8333, 0.6667, 0.3861], ["Si", 0.8333, 0.1667, 0.3861], ["C", 0.1667, 0.6667, 0.3721], ["C", 0.3333, 0.0, 0.3721], ["C", 0.1667, 0.1667, 0.3721], ["C", 0.3333, 0.5, 0.3721], ["C", 0.5, 0.8333, 0.3721], ["C", 0.5, 0.3333, 0.3721], ["C", 0.6667, 0.6667, 0.3721], ["C", 0.8333, 0.0, 0.3721], ["C", 0.6667, 0.1667, 0.3721], ["C", 0.8333, 0.5, 0.3721], ["C", 0.0, 0.8333, 0.3721], ["C", 0.0, 0.3333, 0.3721], ["H", 0.1667, 0.6667, 0.3482], ["H", 0.3333, 0.0, 0.3482], ["H", 0.1667, 0.1667, 0.3482], ["H", 0.3333, 0.5, 0.3482], ["H", 0.5, 0.8333, 0.3482], ["H", 0.5, 0.3333, 0.3482], ["H", 0.6667, 0.6667, 0.3482], ["H", 0.8333, 0.0, 0.3482], ["H", 0.6667, 0.1667, 0.3482], ["H", 0.8333, 0.5, 0.3482], ["H", 0.0, 0.8333, 0.3482], ["H", 0.0, 0.3333, 0.3482], ["Si", 0.996, 0.5008, 0.9984], ["Si", 0.1675, 0.8367, 0.0013], ["Si", 0.0053, 0.0095, 0.9995], ["Si", 0.168, 0.342, 0.0001], ["Si", 0.3371, 0.6712, 0.9988], ["Si", 0.3308, 0.1739, 0.9995], ["Si", 0.51, 0.5026, 0.9975], ["Si", 0.6725, 0.8355, 0.9991], ["Si", 0.5008, 0.9996, 0.9999], ["Si", 0.6649, 0.3296, 0.0006], ["Si", 0.8389, 0.6708, 0.0011], ["Si", 0.8327, 0.1694, 0.9987], ["C", 0.1659, 0.667, 0.0134], ["C", 0.3347, 0.0052, 0.0132], ["C", 0.1673, 0.1737, 0.0147], ["C", 0.3412, 0.5053, 0.0126], ["C", 0.5036, 0.8346, 0.0136], ["C", 0.5003, 0.3347, 0.0135], ["C", 0.6708, 0.6691, 0.0135], ["C", 0.836, 0.0038, 0.013], ["C", 0.6658, 0.1645, 0.0146], ["C", 0.8329, 0.5007, 0.0141], ["C", 0.0025, 0.84, 0.0144], ["C", 0.9985, 0.337, 0.0137], ["Si", 0.1661, 0.6659, 0.0557], ["Si", 0.3339, 0.0014, 0.0558], ["Si", 0.1666, 0.168, 0.0562], ["Si", 0.3354, 0.5011, 0.0552], ["Si", 0.5008, 0.8333, 0.0557], ["Si", 0.4996, 0.3337, 0.0557], ["Si", 0.6667, 0.6667, 0.0558], ["Si", 0.8338, 0.0009, 0.0555], ["Si", 0.6665, 0.1659, 0.0561], ["Si", 0.8337, 0.4999, 0.056], ["Si", 0.0003, 0.8347, 0.0563], ["Si", 0.9994, 0.3342, 0.0557], ["C", 0.1667, 0.5, 0.07], ["C", 0.3333, 0.8333, 0.07], ["C", 0.1667, 1.0, 0.07], ["C", 0.3333, 0.3333, 0.07], ["C", 0.5, 0.6667, 0.07], ["C", 0.5, 0.1667, 0.07], ["C", 0.6667, 0.5, 0.07], ["C", 0.8333, 0.8333, 0.07], ["C", 0.6667, 1.0, 0.07], ["C", 0.8333, 0.3333, 0.07], ["C", 0.0, 0.6667, 0.07], ["C", 0.0, 0.1667, 0.07], ["Si", 0.1667, 0.5, 0.1122], ["Si", 0.3333, 0.8333, 0.1122], ["Si", 0.1667, 1.0, 0.1122], ["Si", 0.3333, 0.3333, 0.1122], ["Si", 0.5, 0.6667, 0.1122], ["Si", 0.5, 0.1667, 0.1122], ["Si", 0.6667, 0.5, 0.1122], ["Si", 0.8333, 0.8333, 0.1122], ["Si", 0.6667, 1.0, 0.1122], ["Si", 0.8333, 0.3333, 0.1122], ["Si", 0.0, 0.6667, 0.1122], ["Si", 0.0, 0.1667, 0.1122], ["C", 0.1667, 0.6667, 0.1262], ["C", 0.3333, 0.0, 0.1262], ["C", 0.1667, 0.1667, 0.1262], ["C", 0.3333, 0.5, 0.1262], ["C", 0.5, 0.8333, 0.1262], ["C", 0.5, 0.3333, 0.1262], ["C", 0.6667, 0.6667, 0.1262], ["C", 0.8333, 0.0, 0.1262], ["C", 0.6667, 0.1667, 0.1262], ["C", 0.8333, 0.5, 0.1262], ["C", 0.0, 0.8333, 0.1262], ["C", 0.0, 0.3333, 0.1262], ["Si", 0.1667, 0.6667, 0.1683], ["Si", 0.3333, 0.0, 0.1683], ["Si", 0.1667, 0.1667, 0.1683], ["Si", 0.3333, 0.5, 0.1683], ["Si", 0.5, 0.8333, 0.1683], ["Si", 0.5, 0.3333, 0.1683], ["Si", 0.6667, 0.6667, 0.1683], ["Si", 0.8333, 0.0, 0.1683], ["Si", 0.6667, 0.1667, 0.1683], ["Si", 0.8333, 0.5, 0.1683], ["Si", 0.0, 0.8333, 0.1683], ["Si", 0.0, 0.3333, 0.1683], ["C", 1.0, 0.5, 0.1822], ["C", 0.1667, 0.8333, 0.1822], ["C", 0.0, 0.0, 0.1822], ["C", 0.1667, 0.3333, 0.1822], ["C", 0.3333, 0.6667, 0.1822], ["C", 0.3333, 0.1667, 0.1822], ["C", 0.5, 0.5, 0.1822], ["C", 0.6667, 0.8333, 0.1822], ["C", 0.5, 1.0, 0.1822], ["C", 0.6667, 0.3333, 0.1822], ["C", 0.8333, 0.6667, 0.1822], ["C", 0.8333, 0.1667, 0.1822], ["Si", 1.0, 0.5, 0.2244], ["Si", 0.1667, 0.8333, 0.2244], ["Si", 0.0, 0.0, 0.2244], ["Si", 0.1667, 0.3333, 0.2244], ["Si", 0.3333, 0.6667, 0.2244], ["Si", 0.3333, 0.1667, 0.2244], ["Si", 0.5, 0.5, 0.2244], ["Si", 0.6667, 0.8333, 0.2244], ["Si", 0.5, 1.0, 0.2244], ["Si", 0.6667, 0.3333, 0.2244], ["Si", 0.8333, 0.6667, 0.2244], ["Si", 0.8333, 0.1667, 0.2244], ["C", 0.1667, 0.6667, 0.2384], ["C", 0.3333, 0.0, 0.2384], ["C", 0.1667, 0.1667, 0.2384], ["C", 0.3333, 0.5, 0.2384], ["C", 0.5, 0.8333, 0.2384], ["C", 0.5, 0.3333, 0.2384], ["C", 0.6667, 0.6667, 0.2384], ["C", 0.8333, 0.0, 0.2384], ["C", 0.6667, 0.1667, 0.2384], ["C", 0.8333, 0.5, 0.2384], ["C", 0.0, 0.8333, 0.2384], ["C", 0.0, 0.3333, 0.2384], ["H", 0.1667, 0.6667, 0.2622], ["H", 0.3333, 0.0, 0.2622], ["H", 0.1667, 0.1667, 0.2622], ["H", 0.3333, 0.5, 0.2622], ["H", 0.5, 0.8333, 0.2622], ["H", 0.5, 0.3333, 0.2622], ["H", 0.6667, 0.6667, 0.2622], ["H", 0.8333, 0.0, 0.2622], ["H", 0.6667, 0.1667, 0.2622], ["H", 0.8333, 0.5, 0.2622], ["H", 0.0, 0.8333, 0.2622], ["H", 0.0, 0.3333, 0.2622], ["Si", 0.1034, 0.1849, 0.8358], ["Si", 0.7909, 0.868, 0.7726], ["Al", 0.7562, 0.959, 0.8338], ["O", 0.3105, 0.1868, 0.9634], ["O", 0.0256, 0.0322, 0.9631], ["Al", 0.2862, 0.1235, 0.687], ["Si", 0.7463, 0.2321, 0.8384], ["O", 0.6712, 0.1887, 0.9114], ["Al", 0.0155, 0.2102, 0.7683], ["O", 0.1854, 0.0133, 0.9203], ["O", 0.62, 0.6504, 0.6981], ["O", 0.3547, 0.9918, 0.8252], ["O", 0.9373, 0.0214, 0.7585], ["O", 0.9531, 0.0194, 0.8373], ["Si", 0.0132, 0.7376, 0.8775], ["O", 0.8595, 0.6764, 0.9648], ["O", 0.4439, 0.1077, 0.699], ["N", 0.6929, 0.8425, 0.6508], ["O", 0.9715, 0.3811, 0.7002], ["O", 0.0959, 0.2439, 0.8032], ["O", 0.0008, 0.6455, 0.7528], ["Si", 0.6794, 0.8238, 0.9268], ["O", 0.2331, 0.1448, 0.838], ["O", 0.8312, 0.7984, 0.8], ["O", 0.4893, 0.9776, 0.9636], ["O", 0.8327, 0.1404, 0.6473], ["O", 0.3245, 0.141, 0.6484], ["O", 0.5488, 0.0556, 0.7521], ["O", 0.5407, 0.8447, 0.9186], ["O", 0.115, 0.2892, 0.8622], ["O", 0.4608, 0.8658, 0.7066], ["Si", 0.8466, 0.0048, 0.6615], ["Si", 0.077, 0.7758, 0.6805], ["O", 0.0322, 0.5011, 0.6483], ["Si", 0.8808, 0.652, 0.7308], ["N", 0.0256, 0.7282, 0.9142], ["Si", 0.2822, 0.9699, 0.793], ["Si", 0.2665, 0.3048, 0.7271], ["O", 0.9164, 0.3543, 0.8351], ["Al", 0.175, 0.5115, 0.9453], ["O", 0.2721, 0.8374, 0.7725], ["Si", 0.1787, 0.8673, 0.9301], ["O", 0.1958, 0.1266, 0.7291], ["O", 0.1916, 0.3402, 0.6451], ["Al", 0.9601, 0.8556, 0.8282], ["N", 0.6614, 0.668, 0.9121], ["Al", 0.4387, 0.3003, 0.7771], ["O", 0.4045, 0.102, 0.878], ["O", 0.7197, 0.5306, 0.7396], ["O", 0.5531, 0.3744, 0.8049], ["Al", 0.5979, 0.5949, 0.7349], ["O", 0.7862, 0.6545, 0.6476], ["O", 0.1193, 0.8068, 0.6461], ["Al", 0.011, 0.9871, 0.7226], ["Al", 0.7928, 0.3004, 0.9427], ["Al", 0.6833, 0.6858, 0.8718], ["N", 0.3296, 0.6781, 0.9607], ["Al", 0.5844, 0.1653, 0.6683], ["O", 0.6825, 0.1368, 0.6998], ["Si", 0.614, 0.5051, 0.9288], ["O", 0.6666, 0.3175, 0.9652], ["O", 0.1665, 0.6915, 0.6912], ["N", 0.986, 0.4992, 0.9573], ["O", 0.8541, 0.2062, 0.7531], ["O", 0.8028, 0.9644, 0.9089], ["Al", 0.6944, 0.1015, 0.7752], ["Si", 0.6494, 0.6662, 0.6629], ["Si", 0.1671, 0.1266, 0.9417], ["O", 0.8998, 0.0547, 0.6978], ["O", 0.5428, 0.5041, 0.9615], ["Si", 0.2878, 0.04, 0.8533], ["O", 0.6766, 0.1837, 0.8064], ["Si", 0.0994, 0.3187, 0.8979], ["O", 0.9001, 0.8106, 0.7365], ["O", 0.1656, 0.3621, 0.9645], ["O", 0.5108, 0.3603, 0.9102], ["Si", 0.9188, 0.604, 0.9409], ["O", 0.0292, 0.611, 0.8611], ["N", 0.329, 0.3155, 0.6927], ["O", 0.3272, 0.1185, 0.7771], ["O", 0.1885, 0.4848, 0.9076], ["O", 0.3149, 0.8578, 0.9181], ["N", 0.4888, 0.5293, 0.648], ["O", 0.6013, 0.5177, 0.8547], ["O", 0.9869, 0.0059, 0.6464], ["Si", 0.1002, 0.5069, 0.6815], ["O", 0.0839, 0.5978, 0.8042], ["Si", 0.1032, 0.7192, 0.7806], ["O", 0.6605, 0.3083, 0.855], ["Al", 0.3545, 0.7299, 0.6822], ["O", 0.1199, 0.9362, 0.694], ["O", 0.7703, 0.4911, 0.9232], ["Si", 0.966, 0.5225, 0.8307], ["O", 0.7324, 0.972, 0.7935], ["O", 0.9301, 0.2679, 0.904], ["O", 0.1506, 0.221, 0.9159], ["O", 0.5125, 0.0129, 0.6465], ["O", 0.6444, 0.7514, 0.756], ["Al", 0.866, 0.2073, 0.7123], ["Si", 0.523, 0.0275, 0.7172], ["O", 0.8764, 0.7434, 0.8613], ["Si", 0.42, 0.8358, 0.9413], ["O", 0.1401, 0.3244, 0.7421], ["Al", 0.7709, 0.1026, 0.8989], ["O", 0.8221, 0.5286, 0.8207], ["O", 0.9246, 0.658, 0.6959], ["O", 0.6873, 0.8322, 0.963], ["O", 0.1597, 0.8361, 0.9651], ["O", 0.7404, 0.0957, 0.8565], ["O", 0.6541, 0.8038, 0.8515], ["O", 0.3496, 0.7197, 0.6441], ["N", 0.2702, 0.5329, 0.6882], ["O", 0.096, 0.857, 0.8001], ["Al", 0.5549, 0.2413, 0.8944], ["O", 0.6649, 0.3228, 0.6485], ["Si", 0.327, 0.4343, 0.6683], ["Si", 0.6549, 0.44, 0.8332], ["O", 0.8259, 0.1777, 0.9627], ["O", 0.1314, 0.8925, 0.8607], ["O", 0.4214, 0.4047, 0.7488]]}, "structure_after_r2scan": {"lattice_angstrom": [[9.228, 5.328, 0.0], [-9.228, 5.328, 0.0], [0.0, 0.0, 44.891]], "sites_fractional": [["Si", 0.0061, 0.4988, 0.612], ["Si", 0.1583, 0.8266, 0.6099], ["Si", 0.9997, 0.0001, 0.6094], ["Si", 0.1705, 0.3331, 0.6092], ["Si", 0.3364, 0.6752, 0.6095], ["Si", 0.3306, 0.1593, 0.6123], ["Si", 0.4947, 0.5011, 0.61], ["Si", 0.6684, 0.8343, 0.6107], ["Si", 0.5003, 0.9985, 0.6105], ["Si", 0.6662, 0.3318, 0.6122], ["Si", 0.8247, 0.6627, 0.6113], ["Si", 0.8326, 0.1629, 0.6101], ["C", 0.1649, 0.6652, 0.5961], ["C", 0.3296, 0.994, 0.5972], ["C", 0.1678, 0.1644, 0.5966], ["C", 0.3313, 0.5029, 0.5957], ["C", 0.505, 0.8364, 0.5959], ["C", 0.4978, 0.3315, 0.5983], ["C", 0.6632, 0.6655, 0.596], ["C", 0.8333, 0.999, 0.5957], ["C", 0.6677, 0.1672, 0.5968], ["C", 0.8355, 0.4995, 0.5991], ["C", 0.994, 0.8303, 0.5969], ["C", 1.0, 0.3306, 0.5975], ["Si", 0.1661, 0.6662, 0.5543], ["Si", 0.3325, 0.9987, 0.5548], ["Si", 0.1672, 0.166, 0.5544], ["Si", 0.3331, 0.5009, 0.5541], ["Si", 0.5015, 0.8341, 0.5542], ["Si", 0.4993, 0.3326, 0.5552], ["Si", 0.6658, 0.6667, 0.5542], ["Si", 0.8327, 0.9995, 0.554], ["Si", 0.667, 0.1669, 0.5546], ["Si", 0.834, 0.5, 0.5554], ["Si", 0.9984, 0.8325, 0.5545], ["Si", 0.9997, 0.3329, 0.5547], ["C", 0.1667, 0.5, 0.5405], ["C", 0.3333, 0.8333, 0.5405], ["C", 0.1667, 1.0, 0.5405], ["C", 0.3333, 0.3333, 0.5405], ["C", 0.5, 0.6667, 0.5405], ["C", 0.5, 0.1667, 0.5405], ["C", 0.6667, 0.5, 0.5405], ["C", 0.8333, 0.8333, 0.5405], ["C", 0.6667, 1.0, 0.5405], ["C", 0.8333, 0.3333, 0.5405], ["C", 0.0, 0.6667, 0.5405], ["C", 0.0, 0.1667, 0.5405], ["Si", 0.1667, 0.5, 0.4983], ["Si", 0.3333, 0.8333, 0.4983], ["Si", 0.1667, 1.0, 0.4983], ["Si", 0.3333, 0.3333, 0.4983], ["Si", 0.5, 0.6667, 0.4983], ["Si", 0.5, 0.1667, 0.4983], ["Si", 0.6667, 0.5, 0.4983], ["Si", 0.8333, 0.8333, 0.4983], ["Si", 0.6667, 1.0, 0.4983], ["Si", 0.8333, 0.3333, 0.4983], ["Si", 0.0, 0.6667, 0.4983], ["Si", 0.0, 0.1667, 0.4983], ["C", 0.1667, 0.6667, 0.4842], ["C", 0.3333, 0.0, 0.4842], ["C", 0.1667, 0.1667, 0.4842], ["C", 0.3333, 0.5, 0.4842], ["C", 0.5, 0.8333, 0.4842], ["C", 0.5, 0.3333, 0.4842], ["C", 0.6667, 0.6667, 0.4842], ["C", 0.8333, 0.0, 0.4842], ["C", 0.6667, 0.1667, 0.4842], ["C", 0.8333, 0.5, 0.4842], ["C", 0.0, 0.8333, 0.4842], ["C", 0.0, 0.3333, 0.4842], ["Si", 0.1667, 0.6667, 0.4422], ["Si", 0.3333, 0.0, 0.4422], ["Si", 0.1667, 0.1667, 0.4422], ["Si", 0.3333, 0.5, 0.4422], ["Si", 0.5, 0.8333, 0.4422], ["Si", 0.5, 0.3333, 0.4422], ["Si", 0.6667, 0.6667, 0.4422], ["Si", 0.8333, 0.0, 0.4422], ["Si", 0.6667, 0.1667, 0.4422], ["Si", 0.8333, 0.5, 0.4422], ["Si", 0.0, 0.8333, 0.4422], ["Si", 0.0, 0.3333, 0.4422], ["C", 1.0, 0.5, 0.4283], ["C", 0.1667, 0.8333, 0.4283], ["C", 0.0, 0.0, 0.4283], ["C", 0.1667, 0.3333, 0.4283], ["C", 0.3333, 0.6667, 0.4283], ["C", 0.3333, 0.1667, 0.4283], ["C", 0.5, 0.5, 0.4283], ["C", 0.6667, 0.8333, 0.4283], ["C", 0.5, 1.0, 0.4283], ["C", 0.6667, 0.3333, 0.4283], ["C", 0.8333, 0.6667, 0.4283], ["C", 0.8333, 0.1667, 0.4283], ["Si", 1.0, 0.5, 0.3861], ["Si", 0.1667, 0.8333, 0.3861], ["Si", 0.0, 0.0, 0.3861], ["Si", 0.1667, 0.3333, 0.3861], ["Si", 0.3333, 0.6667, 0.3861], ["Si", 0.3333, 0.1667, 0.3861], ["Si", 0.5, 0.5, 0.3861], ["Si", 0.6667, 0.8333, 0.3861], ["Si", 0.5, 1.0, 0.3861], ["Si", 0.6667, 0.3333, 0.3861], ["Si", 0.8333, 0.6667, 0.3861], ["Si", 0.8333, 0.1667, 0.3861], ["C", 0.1667, 0.6667, 0.3721], ["C", 0.3333, 0.0, 0.3721], ["C", 0.1667, 0.1667, 0.3721], ["C", 0.3333, 0.5, 0.3721], ["C", 0.5, 0.8333, 0.3721], ["C", 0.5, 0.3333, 0.3721], ["C", 0.6667, 0.6667, 0.3721], ["C", 0.8333, 0.0, 0.3721], ["C", 0.6667, 0.1667, 0.3721], ["C", 0.8333, 0.5, 0.3721], ["C", 0.0, 0.8333, 0.3721], ["C", 0.0, 0.3333, 0.3721], ["H", 0.1667, 0.6667, 0.3482], ["H", 0.3333, 0.0, 0.3482], ["H", 0.1667, 0.1667, 0.3482], ["H", 0.3333, 0.5, 0.3482], ["H", 0.5, 0.8333, 0.3482], ["H", 0.5, 0.3333, 0.3482], ["H", 0.6667, 0.6667, 0.3482], ["H", 0.8333, 0.0, 0.3482], ["H", 0.6667, 0.1667, 0.3482], ["H", 0.8333, 0.5, 0.3482], ["H", 0.0, 0.8333, 0.3482], ["H", 0.0, 0.3333, 0.3482], ["Si", 0.9948, 0.4991, 0.9989], ["Si", 0.1666, 0.8357, 0.0016], ["Si", 0.0043, 0.0078, 0.9999], ["Si", 0.1671, 0.3403, 0.0004], ["Si", 0.3358, 0.6698, 0.999], ["Si", 0.3299, 0.1721, 0.9998], ["Si", 0.5087, 0.501, 0.998], ["Si", 0.6713, 0.8339, 0.9993], ["Si", 0.4999, 0.998, 0.0001], ["Si", 0.6636, 0.3285, 0.0008], ["Si", 0.8379, 0.6695, 0.0013], ["Si", 0.8317, 0.1676, 0.999], ["C", 0.1651, 0.6661, 0.0134], ["C", 0.3341, 0.0039, 0.0132], ["C", 0.1666, 0.1726, 0.0147], ["C", 0.3401, 0.5039, 0.0126], ["C", 0.503, 0.8333, 0.0136], ["C", 0.4995, 0.3333, 0.0136], ["C", 0.67, 0.6679, 0.0135], ["C", 0.8349, 0.0021, 0.0129], ["C", 0.6649, 0.1635, 0.0145], ["C", 0.8316, 0.4995, 0.0141], ["C", 0.0018, 0.8385, 0.0143], ["C", 0.9978, 0.3354, 0.0138], ["Si", 0.1658, 0.6656, 0.0558], ["Si", 0.3338, 0.0013, 0.0558], ["Si", 0.1665, 0.1679, 0.0562], ["Si", 0.3354, 0.5009, 0.0553], ["Si", 0.5007, 0.833, 0.0558], ["Si", 0.4995, 0.3332, 0.0558], ["Si", 0.6667, 0.6665, 0.0558], ["Si", 0.8336, 0.0006, 0.0556], ["Si", 0.6662, 0.1655, 0.0561], ["Si", 0.8334, 0.4996, 0.0561], ["Si", 0.0001, 0.8346, 0.0563], ["Si", 0.9992, 0.3338, 0.0558], ["C", 0.1667, 0.5, 0.07], ["C", 0.3333, 0.8333, 0.07], ["C", 0.1667, 1.0, 0.07], ["C", 0.3333, 0.3333, 0.07], ["C", 0.5, 0.6667, 0.07], ["C", 0.5, 0.1667, 0.07], ["C", 0.6667, 0.5, 0.07], ["C", 0.8333, 0.8333, 0.07], ["C", 0.6667, 1.0, 0.07], ["C", 0.8333, 0.3333, 0.07], ["C", 0.0, 0.6667, 0.07], ["C", 0.0, 0.1667, 0.07], ["Si", 0.1667, 0.5, 0.1122], ["Si", 0.3333, 0.8333, 0.1122], ["Si", 0.1667, 1.0, 0.1122], ["Si", 0.3333, 0.3333, 0.1122], ["Si", 0.5, 0.6667, 0.1122], ["Si", 0.5, 0.1667, 0.1122], ["Si", 0.6667, 0.5, 0.1122], ["Si", 0.8333, 0.8333, 0.1122], ["Si", 0.6667, 1.0, 0.1122], ["Si", 0.8333, 0.3333, 0.1122], ["Si", 0.0, 0.6667, 0.1122], ["Si", 0.0, 0.1667, 0.1122], ["C", 0.1667, 0.6667, 0.1262], ["C", 0.3333, 0.0, 0.1262], ["C", 0.1667, 0.1667, 0.1262], ["C", 0.3333, 0.5, 0.1262], ["C", 0.5, 0.8333, 0.1262], ["C", 0.5, 0.3333, 0.1262], ["C", 0.6667, 0.6667, 0.1262], ["C", 0.8333, 0.0, 0.1262], ["C", 0.6667, 0.1667, 0.1262], ["C", 0.8333, 0.5, 0.1262], ["C", 0.0, 0.8333, 0.1262], ["C", 0.0, 0.3333, 0.1262], ["Si", 0.1667, 0.6667, 0.1683], ["Si", 0.3333, 0.0, 0.1683], ["Si", 0.1667, 0.1667, 0.1683], ["Si", 0.3333, 0.5, 0.1683], ["Si", 0.5, 0.8333, 0.1683], ["Si", 0.5, 0.3333, 0.1683], ["Si", 0.6667, 0.6667, 0.1683], ["Si", 0.8333, 0.0, 0.1683], ["Si", 0.6667, 0.1667, 0.1683], ["Si", 0.8333, 0.5, 0.1683], ["Si", 0.0, 0.8333, 0.1683], ["Si", 0.0, 0.3333, 0.1683], ["C", 1.0, 0.5, 0.1822], ["C", 0.1667, 0.8333, 0.1822], ["C", 0.0, 0.0, 0.1822], ["C", 0.1667, 0.3333, 0.1822], ["C", 0.3333, 0.6667, 0.1822], ["C", 0.3333, 0.1667, 0.1822], ["C", 0.5, 0.5, 0.1822], ["C", 0.6667, 0.8333, 0.1822], ["C", 0.5, 1.0, 0.1822], ["C", 0.6667, 0.3333, 0.1822], ["C", 0.8333, 0.6667, 0.1822], ["C", 0.8333, 0.1667, 0.1822], ["Si", 1.0, 0.5, 0.2244], ["Si", 0.1667, 0.8333, 0.2244], ["Si", 0.0, 0.0, 0.2244], ["Si", 0.1667, 0.3333, 0.2244], ["Si", 0.3333, 0.6667, 0.2244], ["Si", 0.3333, 0.1667, 0.2244], ["Si", 0.5, 0.5, 0.2244], ["Si", 0.6667, 0.8333, 0.2244], ["Si", 0.5, 1.0, 0.2244], ["Si", 0.6667, 0.3333, 0.2244], ["Si", 0.8333, 0.6667, 0.2244], ["Si", 0.8333, 0.1667, 0.2244], ["C", 0.1667, 0.6667, 0.2384], ["C", 0.3333, 0.0, 0.2384], ["C", 0.1667, 0.1667, 0.2384], ["C", 0.3333, 0.5, 0.2384], ["C", 0.5, 0.8333, 0.2384], ["C", 0.5, 0.3333, 0.2384], ["C", 0.6667, 0.6667, 0.2384], ["C", 0.8333, 0.0, 0.2384], ["C", 0.6667, 0.1667, 0.2384], ["C", 0.8333, 0.5, 0.2384], ["C", 0.0, 0.8333, 0.2384], ["C", 0.0, 0.3333, 0.2384], ["H", 0.1667, 0.6667, 0.2622], ["H", 0.3333, 0.0, 0.2622], ["H", 0.1667, 0.1667, 0.2622], ["H", 0.3333, 0.5, 0.2622], ["H", 0.5, 0.8333, 0.2622], ["H", 0.5, 0.3333, 0.2622], ["H", 0.6667, 0.6667, 0.2622], ["H", 0.8333, 0.0, 0.2622], ["H", 0.6667, 0.1667, 0.2622], ["H", 0.8333, 0.5, 0.2622], ["H", 0.0, 0.8333, 0.2622], ["H", 0.0, 0.3333, 0.2622], ["Si", 0.0999, 0.1788, 0.8361], ["Si", 0.7932, 0.8634, 0.7736], ["Al", 0.7541, 0.9521, 0.8344], ["O", 0.3094, 0.1837, 0.9635], ["O", 0.0245, 0.0296, 0.9633], ["Al", 0.2854, 0.119, 0.6866], ["Si", 0.746, 0.2261, 0.8384], ["O", 0.6695, 0.185, 0.9117], ["Al", 0.0157, 0.2036, 0.768], ["O", 0.1819, 0.0097, 0.9203], ["O", 0.6264, 0.6465, 0.6983], ["O", 0.3532, 0.9859, 0.8251], ["O", 0.9384, 0.0141, 0.7585], ["O", 0.9508, 0.0137, 0.8387], ["Si", 0.0115, 0.7321, 0.8778], ["O", 0.8581, 0.6734, 0.9648], ["O", 0.4419, 0.1013, 0.699], ["N", 0.6941, 0.8389, 0.6509], ["O", 0.9734, 0.375, 0.7001], ["O", 0.0867, 0.2344, 0.8036], ["O", 0.0053, 0.6346, 0.7525], ["Si", 0.6757, 0.8188, 0.927], ["O", 0.2295, 0.1381, 0.8372], ["O", 0.8344, 0.7956, 0.801], ["O", 0.489, 0.9753, 0.9637], ["O", 0.8328, 0.1371, 0.6474], ["O", 0.3259, 0.1388, 0.6483], ["O", 0.5511, 0.0503, 0.7518], ["O", 0.5383, 0.8416, 0.9186], ["O", 0.1157, 0.2845, 0.8625], ["O", 0.4599, 0.8603, 0.7067], ["Si", 0.8464, 0.0011, 0.6613], ["Si", 0.0768, 0.7697, 0.6801], ["O", 0.0311, 0.498, 0.6485], ["Si", 0.8864, 0.6449, 0.7308], ["N", 0.0252, 0.7246, 0.9145], ["Si", 0.2825, 0.9607, 0.7927], ["Si", 0.2697, 0.299, 0.7272], ["O", 0.916, 0.3489, 0.8364], ["Al", 0.1723, 0.5082, 0.9454], ["O", 0.2742, 0.8272, 0.773], ["Si", 0.1774, 0.8649, 0.9303], ["O", 0.1969, 0.12, 0.7287], ["O", 0.1932, 0.3379, 0.6452], ["Al", 0.9616, 0.8518, 0.8293], ["N", 0.6561, 0.6624, 0.9123], ["Al", 0.4449, 0.2907, 0.7763], ["O", 0.4005, 0.0984, 0.8779], ["O", 0.7252, 0.5252, 0.7399], ["O", 0.5517, 0.3664, 0.8051], ["Al", 0.6039, 0.5895, 0.7349], ["O", 0.7882, 0.6525, 0.6476], ["O", 0.12, 0.8024, 0.6459], ["Al", 0.0135, 0.9795, 0.7228], ["Al", 0.7912, 0.2977, 0.9434], ["Al", 0.6788, 0.6777, 0.872], ["N", 0.3268, 0.6758, 0.9607], ["Al", 0.5812, 0.1616, 0.668], ["O", 0.6811, 0.133, 0.6994], ["Si", 0.6111, 0.5007, 0.9292], ["O", 0.6654, 0.3168, 0.9652], ["O", 0.1668, 0.6871, 0.6911], ["N", 0.9828, 0.4949, 0.9573], ["O", 0.8548, 0.1978, 0.7522], ["O", 0.7999, 0.9586, 0.9089], ["Al", 0.6972, 0.0963, 0.7748], ["Si", 0.6512, 0.6631, 0.6629], ["Si", 0.1659, 0.1233, 0.9421], ["O", 0.8976, 0.0484, 0.6977], ["O", 0.5415, 0.5011, 0.9617], ["Si", 0.2855, 0.0351, 0.8527], ["O", 0.6819, 0.1812, 0.8058], ["Si", 0.0981, 0.3144, 0.8981], ["O", 0.9113, 0.8044, 0.7373], ["O", 0.1641, 0.3608, 0.9647], ["O", 0.5081, 0.3549, 0.9107], ["Si", 0.9169, 0.6004, 0.9411], ["O", 0.0288, 0.6068, 0.8613], ["N", 0.3294, 0.3111, 0.6927], ["O", 0.3314, 0.1091, 0.7761], ["O", 0.1857, 0.4807, 0.9077], ["O", 0.3142, 0.8572, 0.9182], ["N", 0.4904, 0.5269, 0.6483], ["O", 0.6001, 0.5098, 0.8549], ["O", 0.9882, 0.005, 0.6464], ["Si", 0.1007, 0.502, 0.6812], ["O", 0.083, 0.5892, 0.8046], ["Si", 0.1046, 0.7101, 0.7806], ["O", 0.6578, 0.2998, 0.8549], ["Al", 0.3547, 0.725, 0.6821], ["O", 0.1183, 0.9295, 0.6937], ["O", 0.7689, 0.4898, 0.9229], ["Si", 0.9654, 0.5162, 0.8312], ["O", 0.7345, 0.9675, 0.7938], ["O", 0.9284, 0.2617, 0.9037], ["O", 0.15, 0.2184, 0.9163], ["O", 0.5112, 0.0091, 0.6465], ["O", 0.6497, 0.7445, 0.7565], ["Al", 0.8642, 0.2, 0.7115], ["Si", 0.5229, 0.0228, 0.7169], ["O", 0.8736, 0.7361, 0.862], ["Si", 0.418, 0.8336, 0.9416], ["O", 0.1476, 0.3207, 0.7434], ["Al", 0.7683, 0.0975, 0.8994], ["O", 0.8208, 0.5208, 0.821], ["O", 0.9254, 0.6505, 0.6957], ["O", 0.6841, 0.8285, 0.9631], ["O", 0.1586, 0.8342, 0.9652], ["O", 0.7375, 0.089, 0.8566], ["O", 0.6514, 0.7953, 0.8513], ["O", 0.3488, 0.7148, 0.6442], ["N", 0.2706, 0.5288, 0.6882], ["O", 0.0966, 0.8495, 0.7994], ["Al", 0.5506, 0.2348, 0.8951], ["O", 0.6639, 0.3196, 0.6486], ["Si", 0.3286, 0.4309, 0.6683], ["Si", 0.6537, 0.4325, 0.8334], ["O", 0.8248, 0.1756, 0.9629], ["O", 0.1273, 0.8867, 0.8598], ["O", 0.4277, 0.3967, 0.7484]]}, "definitions": "The barrier for holes is the channel's valence edge less the insulator's, and that for electrons is the insulator's conduction edge less the channel's. By our own rule, the glass's valence edge passes over one filled level for every 20 anions, which in oxides usually puts it 0.2 to 0.7 eV under the highest, and with nitrogen can put it further. Its conduction edge passes over up to as many empty levels that are spread over fewer than ten atoms.", "run_times": ["r²SCAN and HSE06 on the channel's crystal (8 atoms): 8 s on 16 vCPUs (Intel Xeon).", "melt, quench and vibrations of the glass with PET-MAD, 6 runs (122 atoms): 3,260 to 3,949 s each on 4 vCPUs (AMD EPYC).", "r²SCAN relaxation of the glass in the DFT code, 6 runs (122 atoms): 110 to 464 s each on 16 vCPUs (AMD EPYC, Intel Xeon).", "levels of the glass in the DFT code, once with HSE06 and twice with dielectric-dependent PBE0, 6 runs (122 atoms): 209 to 330 s each on 16 vCPUs (AMD EPYC, Intel Xeon).", "melt and quench of the insulator on the channel with PET-MAD, 10 runs (288 atoms): 616 to 1,134 s each on 16 vCPUs (Intel Xeon).", "r²SCAN relaxation of the stack in the DFT code, 10 runs (384 atoms): 142 to 555 s each on 16 vCPUs (AMD EPYC, Intel Xeon)."]}